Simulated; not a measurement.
{"formula": "ZnIn4P4S", "space_group": "R3m", "property": "effective masses", "method": {"name": "r²SCAN+rVV10 without spin–orbit coupling or phonons, as the bare bands' conductivity masses, averaged over each edge's carriers at 300 K", "program": "The DFT code and BoltzTraP2 26.3.1", "known_error": "In our tests against HSE06 with spin–orbit coupling, r²SCAN's mean masses were 8% off for the electrons of 12 semiconductors and 13% off for the holes of nine, which were mostly too light."}, "notes": ["A carrier's mass is the harmonic mean over directions.", "The distance to the next band is the least at one k-point, among the states within 0.1 eV of the edge.", "Spin–orbit coupling on its heavy atoms can change the masses markedly.", "Spin–orbit coupling splits a degenerate valence top, and can make the holes' density-of-states mass lighter."], "caution": "The crystal's structure or ground state is in some doubt; see the notes after the results.", "structure": {"cell": {"a": 4.113, "c": 50.026}, "sites": [["Zn", "3a", 0, 0, 0], ["In", "3a", 0, 0, 0.2001], ["In", "3a", 0, 0, 0.3966], ["In", "3a", 0, 0, 0.6015], ["In", "3a", 0, 0, 0.7983], ["P", "3a", 0, 0, 0.0461], ["P", "3a", 0, 0, 0.2513], ["P", "3a", 0, 0, 0.4478], ["P", "3a", 0, 0, 0.8495], ["S", "3a", 0, 0, 0.6516]], "relaxed_in": "r²SCAN+rVV10", "starting_structure": "a calculated one, made by putting other elements into a structure from the Materials Project or the Crystallography Open Database and relaxing it with the learned potential PET-OMat"}, "values": {"electron_mass_mₑ": 0.11, "electron_masses_by_direction_mₑ": {"in the ab plane": 0.11, "along c": 0.11}, "electron_density_of_states_mass_mₑ": 0.11, "effective_density_of_conduction_states_at_300_K_per_cm3": 8.6e+17, "conduction_bottom_at": "Γ", "distance_to_the_next_conduction_band_eV": 0.6, "hole_mass_mₑ": 0.7, "hole_masses_by_direction_mₑ": {"in the ab plane": 0.47, "along c": 21}, "hole_density_of_states_mass_mₑ": 1.5, "effective_density_of_valence_states_at_300_K_per_cm3": 4.7e+19, "valence_top_at": "Γ", "distance_to_the_next_valence_band_eV": 0.0}, "ground_state": {"method": "r²SCAN+rVV10", "program": "dft", "energy_above_hull_meV_per_atom": 38, "magnetic_order": "none"}, "notes_on_the_results": {"notes": ["Two bands meet at the valence top.", "The remaining notes are on the crystal's structure and ground state.", "At its size, the gap in r²SCAN+rVV10 is typically 20 to 40% too narrow, by our tests, and can be under half the real one."]}, "run_times": {"this_property": ["r²SCAN+rVV10 single point with band energies (10 atoms, 121 k-points, bands at 28 k-points): 17 s on 4 vCPUs (AMD EPYC).", "r²SCAN+rVV10 single point with band energies, 5 runs (10 atoms, 121 k-points): from 7 s (bands at 89 k-points) to 18 s (bands at 320 k-points) on 16 vCPUs (AMD EPYC), summing to 62 s.", "BoltzTraP2, band interpolation and Boltzmann transport (10 atoms, 6 bands, 322 irreducible k-points): 12 s on 4 vCPUs (AMD EPYC).", "Together these used 18 vCPU-minutes."]}}